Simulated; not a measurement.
{"step": "Co(CO)3(NO)* → Co(CO)3* + NO*", "covered_by": "Co*, 16 in the cell, or 17.6 a nm²", "face": "CoAl(110)", "about": "Part of a network of reactions for the thermal atomic layer deposition of CoAl on itself. The slab was cut from the crystal at rev-vdW-DF2's lattice (a = 2.839 Å), and is 6.2 Å thick, with its lowest 50% of atoms held and Al and Co outermost. It's the face that NiAl and RhAl have lowest in rev-vdW-DF2, and its surface energy is 5% above that of CoAl's own lowest, (210), at the middle of the film's range of chemical potentials. In rev-vdW-DF2's tests of this slab with Cl, CO and an adatom, a finer k-mesh than the energies' moved an energy of adsorption by up to 0.02 eV (0.8%), a wider cell (where the site was the same) by 0.006 eV (0.3%), and more held layers by 0.04 eV (1.9%), where the percentages are of those energies' mean size. The clean slab has no moment in rev-vdW-DF2, but r²SCAN+rVV10 has a magnetic state that is 41 meV an atom lower, which isn't used.", "method": "Plane-wave PAW DFT in our DFT code. rev-vdW-DF2 made the structures and vibrations, from starts that learned potentials proposed, and r²SCAN+rVV10, optB88-vdW and RPBE are single points on those structures. optB88-vdW is close kin to rev-vdW-DF2, so their agreement shows little. RPBE has no dispersion, so it binds large fragments too weakly, to the slab and to each other. A star marks what is adsorbed. Energies are electronic, with no zero-point energy unless they say so. PET-MAD ran with D3 dispersion. The slab is Al32Co32, with its lowest 32 atoms held, in a cell of 0.91 nm² by 25 Å, with a dipole correction. Its k-mesh is 2×2 shifted for structures and 3×3 shifted for energies, which are extrapolated from a Gaussian smearing of 0.2 eV. Each energy had a search for lower electronic states. rev-vdW-DF2's also tested for a magnet, and the other methods have spin only where it found one. In a bond or a structure the slab's atoms are marked (s) and the layer's (l), and z is from the slab's highest atom under the layer alone. Atoms count as bonded within 1.22 times the sum of their covalent radii plus 0.1 Å, and hollows of different stacking aren't told apart. Wavenumbers are with the slab held still, so by the reduced mass the stretch of a bond to one of its atoms is too low, by up to about half where that atom is much the lighter. The layer is held still too, so the stretch of a heavy atom's bond to one of its light atoms can be several times too low. The layer serves as the surface. Its atoms stay near their places in the lowest arrangement found in which all touch the slab, and none of the slab's moves by over about 1.8 Å. Each energy is taken against that layer alone. Whatever the equation names is added to the whole layer. Whether such a layer would form, or last at a process's temperature, isn't tested here. Each reactant and product is at its lowest found, in a cell of its own with the whole layer.", "the_layer_alone_in_rev-vdW-DF2": {"copies_by_their_bonds": {"Co to 2 Al and 2 Co": 16}, "contacts_of_bonding_length_between_copies": {"Co–Co": 32}}, "search": "The learned potential PET-MAD began 18 scans and 40 guesses with the bonds half made, and refined the lowest. DFT tried 4 of its lowest paths, and a lower one may exist. Moves between sites are taken to be faster than the step.", "known_errors": ["Against 15 barriers of small molecules on Ru, Rh, Ir and NiAl, derived from measurements (three are those of functionals that match molecular beams, one of them RPBE), the mean absolute error was 0.41 eV (46% of the mean size) in rev-vdW-DF2, 0.50 (55%) in r²SCAN+rVV10, 0.35 (39%) in optB88-vdW and 0.16 (18%) in RPBE. On average rev-vdW-DF2 put the 7 from the gas 0.56 eV (77%) too low, the 5 splittings on the surface 0.29 eV (31%) too low and the 3 recombinations 0.28 eV (22%) too high. In rev-vdW-DF2, 29 differences between them of over 0.2 eV (0.87 on average) were 58% off, and 86% had the right sign. So rev-vdW-DF2 missed our pass mark (0.2 eV and 25%, with differences under 50% off and 85% right in sign). RPBE met it. Trends between faces are barely tested. No measured case had a halogen, a precursor or a large ligand, or was on Mo or a silicide.", "In all 26 whole reactions that were checked against tabulated enthalpies (of metal halides, carbonyls and RuO₄), all four methods put the way from the gaseous precursor to the film too far uphill, by a mean 1.6 to 1.9 eV a molecule (47% to 57% of the mean size). Their spread doesn't show this error, and how it's shared among the steps is unknown.", "That check is of clean faces. Among spectators only two values were checked, water's binding among O on Ru and CO's barrier to burning among O on Rh (with 0.44 of a layer, against the measured 0.5), and the mean absolute error was 0.18 eV (20% of the mean size) in rev-vdW-DF2, 0.33 (37%) in r²SCAN+rVV10, 0.18 (21%) in optB88-vdW and 0.27 (30%) in RPBE. These are too few for a pass.", "A lower arrangement may exist. A fragment that is no step's reactant has seldom had such a start.", "Of 161 random states and tops on covered faces, a search twice as long from another seed found one lower by over 0.1 eV for 29 (18%), by 1.12 eV at most, and only a higher one for 25. It found one for 1 of the 2 that had none.", "In 14 random cases with no spin in the narrower cells, VASP's r²SCAN+rVV10 gave the saddles' heights over their two ends within 0.008 eV of this program's on average (1.0% of their mean size), and 0.04 eV at worst."], "outcome": "In DFT a rough band between a minimum of the reactants and one of the products showed no saddle above both, so the top is the highest minimum on it.", "top_above_the_reactants_eV": {"covered": {"optB88-vdW": 0.73, "RPBE": 0.78}}, "top_above_the_free_molecule_eV": {"covered": {"rev-vdW-DF2": -3.31, "optB88-vdW": -3.1, "RPBE": -0.53, "signs": "agree"}, "clean": {"rev-vdW-DF2": -2.73, "r²SCAN+rVV10": -3.12, "optB88-vdW": -2.73, "RPBE": -1.03}}, "rise_of_the_top_from_the_clean_face_eV": {"rev-vdW-DF2": -0.59, "optB88-vdW": -0.36, "RPBE": 0.5, "range": "1.09 eV, 226% of their mean size (0.23 eV without RPBE)", "signs": "differ, but only by RPBE's"}, "rates": {"about": "By transition-state theory, at kT/h over the highest in free energy of the top and the two sides, with no tunnelling, diffusion or count of equivalent paths. Where two fragments meet, a constant is per site, and is to be multiplied by both coverages. The adsorbate's atoms vibrate harmonically on a rigid slab, with imaginary modes and those under 50 cm⁻¹ raised to that, which understates the entropy of what is loosely bound. They leave out the layer's own vibrations and the entropy of its arrangements. The products apart have no energy here, so no rise to them is counted.", "°C": [200, 300, 400], "forward": {"rev-vdW-DF2_zero_point_change_to_the_top_eV": -0.05, "rev-vdW-DF2_prefactor_over_the_top_at_300_°C_per_s": "6.5e+13", "log10_rate_constant_per_s": {"rev-vdW-DF2": [6.9, 8.2, 9.2], "r²SCAN+rVV10": [6.8, 8.2, 9.1], "optB88-vdW": [6.4, 7.9, 8.9], "RPBE": [5.9, 7.4, 8.5], "range": [1.0, 0.8, 0.7], "range_without_RPBE": [0.5, 0.3, 0.3]}}, "from_the_gas": {"about": "Of an ideal gas that is trapped at every collision, and then either leaves or takes this step, on 15 sites a nm².", "collisions_per_site_and_s_at_10_Pa": [6100.0, 5600.0, 5100.0], "log10_chance_per_collision": {"rev-vdW-DF2": [0.0, 0.0, 0.0], "r²SCAN+rVV10": [0.0, 0.0, 0.0], "optB88-vdW": [0.0, 0.0, 0.0], "RPBE": [-0.5, -1.4, -2.0], "range": [0.5, 1.4, 2.0], "range_without_RPBE": [0.0, 0.0, 0.0]}}}, "in_rev-vdW-DF2": {"apart": {"Co(CO)3(NO)*": "Co to 4 Co; C to 3 Co (×2); O to 1 Co; O to 2 Co (×2); N to 2 Co"}, "along_the_path": {"before": {"eV_against_the_top_on_the_structures_mesh": -0.62, "parting_Co1–N8_Å": 1.89, "bonded": "Co to 4 Co; C to 3 Co; O to 1 Co; C to 2 Co; O to 2 Co (×2); N to 2 Co"}, "top": {"eV_against_the_top_on_the_structures_mesh": 0.0, "parting_Co1–N8_Å": 2.79, "bonded": "Co to 4 Co; C to 3 Co; O to 1 Co; C to 2 Co; O to 2 Co (×2); N to 4 Co"}, "after": {"eV_against_the_top_on_the_structures_mesh": 0.0, "parting_Co1–N8_Å": 2.79, "bonded": "Co to 4 Co; C to 3 Co; O to 1 Co; C to 2 Co; O to 2 Co (×2); N to 4 Co"}}, "at_the_top": {"bonds_to_the_slab_Å": {"Co1–Co(l)": [2.33, 2.45, 2.49, 2.5], "C4–Co(l)": [1.93, 2.05, 2.18], "O5–Co(l)": [2.12], "C6–Co(l)": [1.89, 1.93], "O7–Co(l)": [2.04, 2.06], "N8–Co(l)": [1.84, 1.88, 1.95, 2.02], "O9–Co(l)": [2.06, 2.09]}, "own_bonds_Å": {"Co1–C2": 1.76, "C2–O3": 1.15, "Co1–C4": 1.89, "C4–O5": 1.23, "Co1–C6": 1.87, "C6–O7": 1.3, "N8–O9": 1.34}, "bader_charge_e": -2.21, "bader_charges_e": {"Co1": 0.48, "C2": 0.91, "O3": -1.09, "C4": 0.41, "O5": -1.06, "C6": 0.24, "O7": -1.07, "N8": -0.5, "O9": -0.52}, "work_function_eV": {"the_layer_alone": 5.24, "with_it": 5.84}, "moment_of_the_cell_μB": {"the_layer_alone": 33.8, "with_it": 28.54}, "wavenumbers_cm-1": "34 48 138 150 151 176 189 207 218 227 255 284 303 309 348 364 378 397 426 455 477 480 540 979 1240 1492 2008", "structure_Å": "Co1 0.00 0.00 3.67; C2 0.07 0.44 5.37; O3 0.08 0.71 6.49; C4 0.26 -1.86 3.42; O5 0.16 -2.92 4.04; C6 -1.78 0.08 3.10; O7 -3.00 0.02 3.56; N8 2.62 0.10 2.72; O9 3.64 0.10 3.60; Co(l) 1.39 1.39 2.14; Co(l) -1.06 1.42 1.97; Co(l) -0.96 -1.20 1.92; Co(l) 1.51 -1.23 2.10; Co(l) 0.08 -3.49 1.99; Co(l) -3.55 1.42 2.18; Co(l) -3.42 -1.28 2.02; Co(l) 3.86 1.43 2.01; Co(l) 4.04 -1.15 2.01"}}, "notes": ["The clean face's top is no saddle."], "doubts": ["Some of these results are doubtful; see the notes after them."], "notes_on_the_results": {"doubts": ["Co(CO)3(NO)* has a moment, but r²SCAN+rVV10 would make the whole slab a magnet. So that method ran without spin, and its energy includes rev-vdW-DF2's change with spin, of -3.14 eV.", "Co(CO)3(NO)* has a moment in RPBE that differs from rev-vdW-DF2's by over 2 μB, so that energy may include the slab's own magnetism.", "On PET-MAD 27 of 112 starts of Co(CO)3(NO)* broke up, so it may split as it lands. Its state is only the lowest that stayed whole.", "The top has a moment, but r²SCAN+rVV10 would make the whole slab a magnet. So that method ran without spin, and its energy includes rev-vdW-DF2's change with spin, of -2.73 eV.", "The top has a moment in RPBE that differs from rev-vdW-DF2's by over 2 μB, so that energy may include the slab's own magnetism.", "The layer alone has a moment, but r²SCAN+rVV10 would make the whole slab a magnet. So that method ran without spin, and its energy includes rev-vdW-DF2's change with spin, of -5.00 eV.", "The layer alone has a moment in RPBE that differs from rev-vdW-DF2's by over 2 μB, so that energy may include the slab's own magnetism.", "The clean face's top had the program's warning on its electronic state: unconfirmed nonmagnetic state."]}, "run_times": ["a search for a fragment's layers with the learned potential PET-MAD (85 atoms): 2,120 s on 16 vCPUs (AMD EPYC).", "anneals by molecular dynamics, and relaxations with a learned potential, and not DFT (80 atoms): 112 s on one shared H100.", "relaxations with a learned potential, and not DFT (80 atoms): 1 s on one shared H100.", "rev-vdW-DF2 relaxation of a slab in our DFT code, 5 runs (80 atoms): 145 to 210 s each on 16 vCPUs (AMD EPYC).", "rev-vdW-DF2 single point on a slab in our DFT code, with a search for lower electronic states, 6 runs (80 to 89 atoms): 45 to 337 s each on 16 vCPUs (AMD EPYC, Intel Xeon).", "a search for a fragment's poses with the learned potential PET-MAD (89 atoms): 2,089 s on 16 vCPUs (Intel Xeon).", "a search for a step's saddles with the learned potential PET-MAD (89 atoms): 1,157 s on 16 vCPUs (AMD EPYC).", "rev-vdW-DF2 search for a saddle and its ends in our DFT code, with the learned potential PET-MAD choosing the steps (89 atoms): 3,197 s on 16 vCPUs (AMD EPYC).", "r²SCAN+rVV10 single point on a slab in our DFT code, with a search for lower electronic states, 2 runs (80 to 89 atoms): 140 to 191 s each on 16 vCPUs (AMD EPYC, Intel Xeon).", "optB88-vdW single point on a slab in our DFT code, with a search for lower electronic states, 2 runs (80 to 89 atoms): 256 to 712 s each on 16 vCPUs (AMD EPYC, Intel Xeon).", "RPBE single point on a slab in our DFT code, with a search for lower electronic states, 2 runs (80 to 89 atoms): 169 to 230 s each on 16 vCPUs (AMD EPYC).", "rev-vdW-DF2 force constants of an adsorbate by finite differences in our DFT code, 2 runs (89 atoms): 602 to 859 s each on 16 vCPUs (AMD EPYC, Intel Xeon)."]}